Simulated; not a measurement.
{"step": "Ti(CH3)Cl3* → Ti(CH3)Cl2* + Cl*", "covered_by": "CH3CH(CH2)CH3*, 5 in the cell, or 3.7 a nm²", "abbreviations": {"CH3CH(CH2)CH3": "isobutyl, C4H9"}, "face": "γ-TiAl(110)", "about": "Part of a network of reactions for the thermal atomic layer deposition of TiAl on itself. The slab was cut from the crystal at rev-vdW-DF2's lattice (a = 2.808, c = 4.064 Å), and is 8.4 Å thick, with its lowest 57% of atoms held and Al outermost. Its indices are those of the usual four-atom cell, whose a is √2 times that one. In rev-vdW-DF2 it had the lowest surface energy, by only 1 to 3%, of 8 endings of 5 low-index faces that aren't polar, each in its smallest cell, at chemical potentials midway between those of the film's equilibria with its two neighbouring solids. In rev-vdW-DF2's tests of this slab with Cl, CO and an adatom, a finer k-mesh than the energies' moved an energy of adsorption by up to 0.02 eV (1.3%), a wider cell (where the site was the same) by 0.02 eV (1.4%), and more held layers by 0.09 eV (6.0%), where the percentages are of those energies' mean size. The film is taken to be this form of the crystal, though it may grow in another, or be amorphous. The clean slab has no moment in rev-vdW-DF2, but r²SCAN+rVV10 has a magnetic state that is 5 meV an atom lower, which isn't used.", "method": "Plane-wave PAW DFT in our DFT code. rev-vdW-DF2 made the structures and vibrations, from starts that learned potentials proposed, and r²SCAN+rVV10, optB88-vdW and RPBE are single points on those structures. optB88-vdW is close kin to rev-vdW-DF2, so their agreement shows little. RPBE has no dispersion, so it binds large fragments too weakly, to the slab and to each other. A star marks what is adsorbed. Energies are electronic, with no zero-point energy unless they say so. PET-MAD ran with D3 dispersion. The slab is Al48Ti36, with its lowest 48 atoms held, in a cell of 1.37 nm² by 27.5 Å, with a dipole correction. Its k-mesh is 2×2 shifted for structures and 3×3 for energies, which are extrapolated from a Gaussian smearing of 0.2 eV. Each energy had a search for lower electronic states. rev-vdW-DF2's also tested for a magnet, and the other methods have spin only where it found one. In a bond or a structure the slab's atoms are marked (s) and the layer's (l), and z is from the slab's highest atom under the layer alone. Atoms count as bonded within 1.22 times the sum of their covalent radii plus 0.1 Å, and hollows of different stacking aren't told apart. Wavenumbers are with the slab held still, so by the reduced mass the stretch of a bond to one of its atoms is too low, by up to about half where that atom is much the lighter. The layer is held still too, so the stretch of a heavy atom's bond to one of its light atoms can be several times too low. The layer's copies are spectators, and whatever the equation names is added to them. Every structure has that same count, which stay whole on the slab but are arranged anew, and its energy is taken against the layer alone, as its own search arranged it, which needn't be the lowest way. What is added can squeeze the spectators into the rest of a small cell, which can cost more than on a wide face at this coverage. Only a metal atom that is added, bare or in a complex, may bond to spectators, and not if one of its ligands is their like. Any other bond to one counts as another species, and so as another step. Whether such a layer would form, or last at a process's temperature, isn't tested here. Each reactant and product is at its lowest found, in a cell of its own with the whole layer. But Ti(CH3)Cl3* was sought by landing the free molecule, so a lower form may lie behind a barrier. A path may pass through such a form, and the values still count from the given one.", "the_layer_alone_in_rev-vdW-DF2": {"copies_by_their_bonds": {"C to 1 Al": 4, "C to 1 Al; C to 1 Al and 2 Ti; H to 1 Ti (×2)": 1}, "it_rebuilds_the_face": "It moves atoms of the slab by up to about 1.4 Å."}, "search": "The learned potential PET-MAD began 18 scans and 40 guesses with the bonds half made, tried tops in 80 further arrangements of the spectators, and refined the lowest. DFT tried 4 of its lowest paths, and a lower one may exist. Moves between sites, of the spectators too, are taken to be faster than the step.", "known_errors": ["Against 15 barriers of small molecules on Ru, Rh, Ir and NiAl, derived from measurements (three are those of functionals that match molecular beams, one of them RPBE), the mean absolute error was 0.41 eV (46% of the mean size) in rev-vdW-DF2, 0.50 (55%) in r²SCAN+rVV10, 0.35 (39%) in optB88-vdW and 0.16 (18%) in RPBE. On average rev-vdW-DF2 put the 7 from the gas 0.56 eV (77%) too low, the 5 splittings on the surface 0.29 eV (31%) too low and the 3 recombinations 0.28 eV (22%) too high. In rev-vdW-DF2, 29 differences between them of over 0.2 eV (0.87 on average) were 58% off, and 86% had the right sign. So rev-vdW-DF2 missed our pass mark (0.2 eV and 25%, with differences under 50% off and 85% right in sign). RPBE met it. Trends between faces are barely tested. No measured case had a halogen, a precursor or a large ligand, or was on Mo or a silicide.", "In all 26 whole reactions that were checked against tabulated enthalpies (of metal halides, carbonyls and RuO₄), all four methods put the way from the gaseous precursor to the film too far uphill, by a mean 1.6 to 1.9 eV a molecule (47% to 57% of the mean size). Their spread doesn't show this error, and how it's shared among the steps is unknown.", "That check is of clean faces. Among spectators only two values were checked, water's binding among O on Ru and CO's barrier to burning among O on Rh (with 0.44 of a layer, against the measured 0.5), and the mean absolute error was 0.18 eV (20% of the mean size) in rev-vdW-DF2, 0.33 (37%) in r²SCAN+rVV10, 0.18 (21%) in optB88-vdW and 0.27 (30%) in RPBE. These are too few for a pass.", "A lower arrangement may exist. A fragment that is no step's reactant has seldom had such a start.", "Of 161 random states and tops on covered faces, a search twice as long from another seed found one lower by over 0.1 eV for 29 (18%), by 1.12 eV at most, and only a higher one for 25. It found one for 1 of the 2 that had none.", "In 14 random cases with no spin in the narrower cells, VASP's r²SCAN+rVV10 gave the saddles' heights over their two ends within 0.008 eV of this program's on average (1.0% of their mean size), and 0.04 eV at worst."], "outcome": "On the lowest proposed path DFT found no saddle, and its start relaxed straight to the products. The top is no stationary point: DFT relaxed it with its reacting coordinates held where PET-MAD's path was highest, and with springs on any other bond within the adsorbate that was about to part.", "in_rev-vdW-DF2": {"apart": {"Ti(CH3)Cl3*": "Ti to 4 Al and 1 Ti; C to 1 Al; Cl to 1 Al (×3)"}, "along_the_path": {"top": {"eV_against_the_top_on_the_structures_mesh": 0.0, "parting_Ti1–Cl6_Å": 2.65, "bonded": "Ti to 3 Al and 2 Ti; C to 1 Al; Cl to 1 Al and 1 Ti; Cl to 1 Al (×2)"}, "after": {"eV_against_the_top_on_the_structures_mesh": -0.68, "parting_Ti1–Cl6_Å": 4.18, "bonded": "Ti to 4 Al and 1 Ti; C to 1 Al; Cl to 1 Al and 2 Ti; Cl to 1 Al (×2)"}}, "at_the_top": {"bonds_to_the_slab_Å": {"Ti1–Al(s)": [2.65, 2.93, 3.08], "Ti1–Ti(s)": [2.71, 3.27], "C2–Al(s)": [2.14], "Cl6–Ti(s)": [2.49], "Cl6–Al(s)": [2.68], "Cl7–Al(s)": [2.45], "Cl8–Al(s)": [2.43]}, "own_bonds_Å": {"Ti1–C2": 2.29, "C2–H3": 1.1, "C2–H4": 1.1, "C2–H5": 1.12, "Ti1–Cl6": 2.65, "Ti1–Cl7": 2.37, "Ti1–Cl8": 2.41}, "bader_charge_e": -1.75, "bader_charges_e": {"Ti1": 1.13, "C2": -0.7, "H3": 0.03, "H4": 0.04, "H5": -0.01, "Cl6": -0.76, "Cl7": -0.74, "Cl8": -0.74}, "work_function_eV": {"the_layer_alone": 4.2, "with_it": 4.49}, "wavenumbers_cm-1": "79 98 109 115 132 141 151 180 189 222 249 284 302 308 345 433 630 684 1222 1330 1396 2794 2983 3037", "to_the_nearest_spectators_Å": ["H3–H(l) 1.97", "Cl7–H(l) 2.68", "Cl7–H(l) 2.77"], "structure_Å": "Ti1 0.00 0.00 0.67; C2 -2.03 -0.70 1.45; H3 -2.49 -1.70 1.50; H4 -2.79 0.04 1.74; H5 -1.28 -0.71 2.28; Cl6 0.08 -2.65 0.55; Cl7 2.10 -0.24 1.74; Cl8 -0.90 2.04 1.58; Ti(s) 0.17 0.58 -1.97; Ti(s) 0.21 -2.07 -1.87; Al(s) -1.78 2.12 -0.68; Al(s) -2.18 -0.67 -0.68; Al(s) 2.54 -0.68 -0.63; Al(s) -2.07 -3.50 -0.81; H(l) -2.62 -3.44 2.42; H(l) 1.93 2.43 1.73; H(l) 3.37 -2.64 2.29"}}, "notes": ["Where a top lies below the reactants or the products, the barrier is only the rise to the higher of those.", "In RPBE the reactant lies above the free molecule at this structure, so barriers and rates from that state mean little there."], "doubts": ["The barrier to getting through the layer from the gas has no estimate here, and may be what limits this step."], "notes_on_the_results": {"doubts": ["The top, with the layer, moves an atom of the slab by about 1.1 Å, so it doesn't simply lie on the face as that was cut.", "Another path has a saddle in rev-vdW-DF2, at +0.35 eV from this top."]}, "run_times": ["a search for a fragment's layers with the learned potential PET-MAD (214 atoms): 9,742 s on 16 vCPUs (AMD EPYC).", "anneals by molecular dynamics, and relaxations with a learned potential, and not DFT (149 atoms): 112 s on one shared H100.", "relaxations with a learned potential, and not DFT (149 atoms): 2 s on one shared H100.", "rev-vdW-DF2 relaxation of a slab in our DFT code, 5 runs (149 atoms): 133 to 974 s each on 16 vCPUs (AMD EPYC, Intel Xeon).", "rev-vdW-DF2 single point on a slab in our DFT code, with a search for lower electronic states, 3 runs (149 to 157 atoms): 248 to 410 s each on 16 vCPUs (AMD EPYC, Intel Xeon).", "a search for a fragment's poses with the learned potential PET-MAD (92 atoms): 930 s on 16 vCPUs (AMD EPYC).", "a search for a step's saddles with the learned potential PET-MAD, 2 runs (92 to 157 atoms): 827 to 4,355 s each on 16 vCPUs (AMD EPYC, Intel Xeon).", "a search for a fragment's poses among spectators with the learned potential PET-MAD (157 atoms): 4,850 s on 16 vCPUs (AMD EPYC).", "rev-vdW-DF2 search for a saddle and its ends in our DFT code, with the learned potential PET-MAD choosing the steps (157 atoms): 2,977 s on 16 vCPUs (Intel Xeon).", "r²SCAN+rVV10 single point on a slab in our DFT code, with a search for lower electronic states, 2 runs (149 to 157 atoms): 196 to 266 s each on 16 vCPUs (AMD EPYC).", "optB88-vdW single point on a slab in our DFT code, with a search for lower electronic states, 2 runs (149 to 157 atoms): 78 to 249 s each on 16 vCPUs (AMD EPYC, Intel Xeon).", "RPBE single point on a slab in our DFT code, with a search for lower electronic states, 2 runs (149 to 157 atoms): 63 to 201 s each on 16 vCPUs (AMD EPYC, Intel Xeon).", "rev-vdW-DF2 force constants of an adsorbate by finite differences in our DFT code, 2 runs (157 atoms): 675 to 906 s each on 16 vCPUs (Intel Xeon)."]}